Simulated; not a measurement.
{"series": "XPS shifts: single H atoms in oxygen vacancies in amorphous In–Ga–Zn oxides with In:Ga = 1:1", "what_changes": "Zn's share of the cations, and the rate of cooling where the members' names differ in it", "about": "These values are gathered from the members' own records, and the series may have further members that aren't given here. A pair of members is compared in the methods that have both. The methods disagree on it if two put it in opposite orders, each by more than any stated margin, and it's otherwise too close to tell if one is within that margin. Signs are counted likewise. A percentage is null where the mean size is within the margin. Agreement between methods doesn't show that they're right.", "quantities": [{"quantity": "the mean over a film of the Ga 2p shift of a metal with a share of the trapped electrons at charge −1 (with two electrons trapped on metals), with the hole, in eV", "methods_and_checks": ["Plane-wave PAW DFT in VASP 6.6.1, with the potentials In_d, Ga_d_GW, Zn, O and H, at 450 eV, in a periodic amorphous cell of about 72 metal atoms, made self-consistent at the one k-point (¼, ¼, ¼). Each run begins with a rough one in PBEsol, which in a charged cell gives a BRMIX warning, as it starts from neutral atoms. Every run is a single point at a structure that r²SCAN relaxed in our DFT code, in a cell that a learned potential had quenched. A defect's structure is a minimum from a search about one site. It needn't be the lowest there, nor its charge the stable one. The cell has one defect for about 100 O, and a uniform background cancels any charge. Its O are matched to the perfect film's by the least movement, which also names any vacant site, and a distance from the defect is from the nearest of that site and its H. r²SCAN and LAK are meta-GGAs, and HSE06 is a screened hybrid. A shift is a core electron's binding energy, as XPS sees it, less its element's mean in the perfect cell. An initial-state shift has no hole, and is that of the depth of r²SCAN's 1s level, for the metals too. A shift with the hole comes from the cost in total energy of taking an electron from one atom's O 1s, In 3d, Ga 2p or Zn 2p shell and out of the cell, while the valence electrons relax, without spin, and the atoms and the other core electrons are held. That cost less the 1s level's depth is set against its mean over eight O, or two atoms of that metal, drawn at random from the perfect cell, and the difference is added to the initial-state shift. A defect's cell is aligned with the perfect one on the levels of the half of the atoms that lie furthest from the defect. The atoms described are any hydroxyl's O, the nearest metal to any H on metal and, where electrons are trapped, the nearby metal or pair of metals whose spheres gain most s electrons in r²SCAN. Beside an H, those must also match the metals that hold the electrons in our DFT code. If that leaves no O or no metal, the most changed one is added, which is that within 4 Å whose 1s level the defect moves most, up or down. In, Ga and Zn count as bonded to O within 2.65, 2.35 and 2.5 Å, and to H within 2.45, 2.2 and 2.25, and H to O within 1.3. An initial-state shift can have the wrong sign beside a defect: in our first 450 or so defects, r²SCAN's hole added 0.4 to 1.0 eV at a hydroxyl, and took 0.3 to 1.0 eV from a metal with trapped electrons, 0.2 ± 0.1 from a hydride's metal and 0.1 ± 0.2 from an O beside a vacancy. Beside a charged defect that was alone, with no free carriers, the shifts would be roughly 0.2 eV higher for each positive charge and lower for each negative one, which can be 100% of them, and that isn't added. The few drawn atoms leave the zero of the shifts with a hole unsure by about 0.04 eV, or 8% of a shift of 0.5 eV. In five defects' cells, a cutoff of 600 eV or four k-points moved r²SCAN's shifts by at most 0.01 eV, or 2% of their mean size. Between gases, such shifts were within about 5% of those of PySCF with all electrons, though each metal had only two or three gases. No larger cell was tried, and no second code has repeated a film. Against hydroxyls' measured O 1s shifts in eight crystalline hydroxides and oxyhydroxides, r²SCAN's were 14% (0.16 eV) off on average, mostly too small, which passes our bar of 25%. LAK's and HSE06's were 12% off. In amorphous InGaZnO₄, ZnGa₂O₄ and ZnAl₂O₄, seven separations of O 1s from a metal's line, less the same in that metal's own oxide, were 92% (0.23 eV) off in r²SCAN, which misses that bar, though the sources themselves scatter by 0.1 to 0.3 eV. The shifts of metal–metal bonds in GaSe and InSe had the right sign and were 33% too small, but are too few for a test. No shift at a vacancy or a hydride was checked. Sites with no such form, which can be most of them, give no value. Two sites that lead to one form count once, and a quantity is over those that have it in all its methods. The methods share their atoms, so they can agree on a difference that is only the sample's scatter."], "members": [{"member": "In:Ga:Zn = 1:1:0, cooled at 10 K/ps", "note": "Over 24 values, with a standard error of about 0.07. In 24, the form is of a sort that in HSE06 is almost never as stable as charge +1, except in Ga-rich films with no In. In 6, the form leaves a lasting rearrangement of the film. In 14, the form lies over another that a wider search found at its site. In 9, the form is shallow in r²SCAN, and may ionise in a larger cell. In 2, the form relaxes to another structure in HSE06.", "r²SCAN": -0.53, "LAK": -0.57, "HSE06": -0.57}, {"member": "In:Ga:Zn = 1:1:1, cooled at 10 K/ps", "note": "Over 36 values, with a standard error of about 0.05. In 6, the form leaves a lasting rearrangement of the film. In 28, the form lies over another that a wider search found at its site. In 36, the form is of a sort that in HSE06 is almost never as stable as charge +1, except in Ga-rich films with no In. In 15, the form is shallow in r²SCAN, and may ionise in a larger cell. In 1, the form relaxes to another structure in HSE06.", "r²SCAN": -0.57, "LAK": -0.61, "HSE06": -0.63}, {"member": "In:Ga:Zn = 1:1:2, cooled at 30 K/ps", "note": "Over 12 values, with a standard error of about 0.08. In 4, the form is shallow in r²SCAN, and may ionise in a larger cell. In 2, the form leaves a lasting rearrangement of the film. In 4, the form lies over another that a wider search found at its site. In 12, the form is of a sort that in HSE06 is almost never as stable as charge +1, except in Ga-rich films with no In.", "r²SCAN": -0.61, "LAK": -0.64, "HSE06": -0.68}, {"member": "In:Ga:Zn = 1:1:4, cooled at 10 K/ps", "note": "Over 7 values, with a standard error of about 0.18. In 3, the form is shallow in r²SCAN, and may ionise in a larger cell. In 4, the form lies over another that a wider search found at its site. In 7, the form is of a sort that in HSE06 is almost never as stable as charge +1, except in Ga-rich films with no In. In 1, the form leaves a lasting rearrangement of the film.", "r²SCAN": -0.52, "LAK": -0.54, "HSE06": -0.57}], "agreement": {"margin": 0.26, "all methods": {"on_each_member's_sign": {"agree": 4, "disagree": 0}, "on_each_pair's_order": {"agree": 0, "disagree": 0, "too_close_to_tell": 6}}, "LAK against r²SCAN": {"on_each_member's_sign": {"agree": 4, "disagree": 0}, "on_each_pair's_order": {"agree": 0, "disagree": 0, "too_close_to_tell": 6}, "mean_difference": -0.0325, "mean_absolute_difference_as_percent_of_the_mean_size": 5.8, "mean_absolute_difference_in_changes_between_members_as_percent_of_their_mean_size": null}, "HSE06 against r²SCAN": {"on_each_member's_sign": {"agree": 4, "disagree": 0}, "on_each_pair's_order": {"agree": 0, "disagree": 0, "too_close_to_tell": 6}, "mean_difference": -0.055, "mean_absolute_difference_as_percent_of_the_mean_size": 9.9, "mean_absolute_difference_in_changes_between_members_as_percent_of_their_mean_size": null}}}, {"quantity": "the mean over a film of the Ga 2p shift of the nearest metal to an H on metal at charge +1, with the hole, in eV", "methods_and_checks": ["Plane-wave PAW DFT in VASP 6.6.1, with the potentials In_d, Ga_d_GW, Zn, O and H, at 450 eV, in a periodic amorphous cell of about 72 metal atoms, made self-consistent at the one k-point (¼, ¼, ¼). Each run begins with a rough one in PBEsol, which in a charged cell gives a BRMIX warning, as it starts from neutral atoms. Every run is a single point at a structure that r²SCAN relaxed in our DFT code, in a cell that a learned potential had quenched. A defect's structure is a minimum from a search about one site. It needn't be the lowest there, nor its charge the stable one. The cell has one defect for about 100 O, and a uniform background cancels any charge. Its O are matched to the perfect film's by the least movement, which also names any vacant site, and a distance from the defect is from the nearest of that site and its H. r²SCAN and LAK are meta-GGAs, and HSE06 is a screened hybrid. A shift is a core electron's binding energy, as XPS sees it, less its element's mean in the perfect cell. An initial-state shift has no hole, and is that of the depth of r²SCAN's 1s level, for the metals too. A shift with the hole comes from the cost in total energy of taking an electron from one atom's O 1s, In 3d, Ga 2p or Zn 2p shell and out of the cell, while the valence electrons relax, without spin, and the atoms and the other core electrons are held. That cost less the 1s level's depth is set against its mean over eight O, or two atoms of that metal, drawn at random from the perfect cell, and the difference is added to the initial-state shift. A defect's cell is aligned with the perfect one on the levels of the half of the atoms that lie furthest from the defect. The atoms described are any hydroxyl's O, the nearest metal to any H on metal and, where electrons are trapped, the nearby metal or pair of metals whose spheres gain most s electrons in r²SCAN. Beside an H, those must also match the metals that hold the electrons in our DFT code. If that leaves no O or no metal, the most changed one is added, which is that within 4 Å whose 1s level the defect moves most, up or down. In, Ga and Zn count as bonded to O within 2.65, 2.35 and 2.5 Å, and to H within 2.45, 2.2 and 2.25, and H to O within 1.3. An initial-state shift can have the wrong sign beside a defect: in our first 450 or so defects, r²SCAN's hole added 0.4 to 1.0 eV at a hydroxyl, and took 0.3 to 1.0 eV from a metal with trapped electrons, 0.2 ± 0.1 from a hydride's metal and 0.1 ± 0.2 from an O beside a vacancy. Beside a charged defect that was alone, with no free carriers, the shifts would be roughly 0.2 eV higher for each positive charge and lower for each negative one, which can be 100% of them, and that isn't added. The few drawn atoms leave the zero of the shifts with a hole unsure by about 0.04 eV, or 8% of a shift of 0.5 eV. In five defects' cells, a cutoff of 600 eV or four k-points moved r²SCAN's shifts by at most 0.01 eV, or 2% of their mean size. Between gases, such shifts were within about 5% of those of PySCF with all electrons, though each metal had only two or three gases. No larger cell was tried, and no second code has repeated a film. Against hydroxyls' measured O 1s shifts in eight crystalline hydroxides and oxyhydroxides, r²SCAN's were 14% (0.16 eV) off on average, mostly too small, which passes our bar of 25%. LAK's and HSE06's were 12% off. In amorphous InGaZnO₄, ZnGa₂O₄ and ZnAl₂O₄, seven separations of O 1s from a metal's line, less the same in that metal's own oxide, were 92% (0.23 eV) off in r²SCAN, which misses that bar, though the sources themselves scatter by 0.1 to 0.3 eV. The shifts of metal–metal bonds in GaSe and InSe had the right sign and were 33% too small, but are too few for a test. No shift at a vacancy or a hydride was checked. Sites with no such form, which can be most of them, give no value. Two sites that lead to one form count once, and a quantity is over those that have it in all its methods. The methods share their atoms, so they can agree on a difference that is only the sample's scatter."], "members": [{"member": "In:Ga:Zn = 1:1:0, cooled at 10 K/ps", "note": "Over 17 values, with a standard error of about 0.07. In 2, the form leaves a lasting rearrangement of the film. In 1, the form lies over another that a wider search found at its site.", "r²SCAN": 0.16, "LAK": 0.16, "HSE06": 0.17}, {"member": "In:Ga:Zn = 1:1:1, cooled at 10 K/ps", "note": "Over 22 values, with a standard error of about 0.06. In 4, the form leaves a lasting rearrangement of the film. In 3, the form lies over another that a wider search found at its site.", "LAK": 0.13}, {"member": "In:Ga:Zn = 1:1:2, cooled at 30 K/ps", "note": "Over 9 values, with a standard error of about 0.06. In 1, the form lies over another that a wider search found at its site. In 2, the form leaves a lasting rearrangement of the film.", "r²SCAN": 0.31, "LAK": 0.3, "HSE06": 0.33}, {"member": "In:Ga:Zn = 1:1:4, cooled at 10 K/ps", "note": "Over 8 values, with a standard error of about 0.07. In 2, the form leaves a lasting rearrangement of the film.", "r²SCAN": 0.35, "LAK": 0.36, "HSE06": 0.38}]}, {"quantity": "the mean over a film of the Ga 2p shift of the nearest metal to an H on metal at charge −1 (with two electrons trapped on metals), with the hole, in eV", "methods_and_checks": ["Plane-wave PAW DFT in VASP 6.6.1, with the potentials In_d, Ga_d_GW, Zn, O and H, at 450 eV, in a periodic amorphous cell of about 72 metal atoms, made self-consistent at the one k-point (¼, ¼, ¼). Each run begins with a rough one in PBEsol, which in a charged cell gives a BRMIX warning, as it starts from neutral atoms. Every run is a single point at a structure that r²SCAN relaxed in our DFT code, in a cell that a learned potential had quenched. A defect's structure is a minimum from a search about one site. It needn't be the lowest there, nor its charge the stable one. The cell has one defect for about 100 O, and a uniform background cancels any charge. Its O are matched to the perfect film's by the least movement, which also names any vacant site, and a distance from the defect is from the nearest of that site and its H. r²SCAN and LAK are meta-GGAs, and HSE06 is a screened hybrid. A shift is a core electron's binding energy, as XPS sees it, less its element's mean in the perfect cell. An initial-state shift has no hole, and is that of the depth of r²SCAN's 1s level, for the metals too. A shift with the hole comes from the cost in total energy of taking an electron from one atom's O 1s, In 3d, Ga 2p or Zn 2p shell and out of the cell, while the valence electrons relax, without spin, and the atoms and the other core electrons are held. That cost less the 1s level's depth is set against its mean over eight O, or two atoms of that metal, drawn at random from the perfect cell, and the difference is added to the initial-state shift. A defect's cell is aligned with the perfect one on the levels of the half of the atoms that lie furthest from the defect. The atoms described are any hydroxyl's O, the nearest metal to any H on metal and, where electrons are trapped, the nearby metal or pair of metals whose spheres gain most s electrons in r²SCAN. Beside an H, those must also match the metals that hold the electrons in our DFT code. If that leaves no O or no metal, the most changed one is added, which is that within 4 Å whose 1s level the defect moves most, up or down. In, Ga and Zn count as bonded to O within 2.65, 2.35 and 2.5 Å, and to H within 2.45, 2.2 and 2.25, and H to O within 1.3. An initial-state shift can have the wrong sign beside a defect: in our first 450 or so defects, r²SCAN's hole added 0.4 to 1.0 eV at a hydroxyl, and took 0.3 to 1.0 eV from a metal with trapped electrons, 0.2 ± 0.1 from a hydride's metal and 0.1 ± 0.2 from an O beside a vacancy. Beside a charged defect that was alone, with no free carriers, the shifts would be roughly 0.2 eV higher for each positive charge and lower for each negative one, which can be 100% of them, and that isn't added. The few drawn atoms leave the zero of the shifts with a hole unsure by about 0.04 eV, or 8% of a shift of 0.5 eV. In five defects' cells, a cutoff of 600 eV or four k-points moved r²SCAN's shifts by at most 0.01 eV, or 2% of their mean size. Between gases, such shifts were within about 5% of those of PySCF with all electrons, though each metal had only two or three gases. No larger cell was tried, and no second code has repeated a film. Against hydroxyls' measured O 1s shifts in eight crystalline hydroxides and oxyhydroxides, r²SCAN's were 14% (0.16 eV) off on average, mostly too small, which passes our bar of 25%. LAK's and HSE06's were 12% off. In amorphous InGaZnO₄, ZnGa₂O₄ and ZnAl₂O₄, seven separations of O 1s from a metal's line, less the same in that metal's own oxide, were 92% (0.23 eV) off in r²SCAN, which misses that bar, though the sources themselves scatter by 0.1 to 0.3 eV. The shifts of metal–metal bonds in GaSe and InSe had the right sign and were 33% too small, but are too few for a test. No shift at a vacancy or a hydride was checked. Sites with no such form, which can be most of them, give no value. Two sites that lead to one form count once, and a quantity is over those that have it in all its methods. The methods share their atoms, so they can agree on a difference that is only the sample's scatter."], "members": [{"member": "In:Ga:Zn = 1:1:0, cooled at 10 K/ps", "note": "Over 18 values, with a standard error of about 0.08. In 18, the form is of a sort that in HSE06 is almost never as stable as charge +1, except in Ga-rich films with no In. In 6, the form leaves a lasting rearrangement of the film. In 12, the form lies over another that a wider search found at its site. In 6, the form is shallow in r²SCAN, and may ionise in a larger cell. In 1, the form relaxes to another structure in HSE06.", "r²SCAN": -0.12, "LAK": -0.13}, {"member": "In:Ga:Zn = 1:1:1, cooled at 10 K/ps", "note": "Over 24 values, with a standard error of about 0.04. In 7, the form leaves a lasting rearrangement of the film. In 16, the form lies over another that a wider search found at its site. In 24, the form is of a sort that in HSE06 is almost never as stable as charge +1, except in Ga-rich films with no In. In 16, the form is shallow in r²SCAN, and may ionise in a larger cell. In 1, the form relaxes to another structure in HSE06.", "LAK": -0.2, "HSE06": -0.21}, {"member": "In:Ga:Zn = 1:1:2, cooled at 30 K/ps", "note": "Over 10 values, with a standard error of about 0.08. In 7, the form is shallow in r²SCAN, and may ionise in a larger cell. In 4, the form leaves a lasting rearrangement of the film. In 7, the form lies over another that a wider search found at its site. In 10, the form is of a sort that in HSE06 is almost never as stable as charge +1, except in Ga-rich films with no In.", "r²SCAN": -0.06, "LAK": -0.06, "HSE06": -0.07}, {"member": "In:Ga:Zn = 1:1:4, cooled at 10 K/ps", "note": "Over 5 values, with a standard error of about 0.10. In 4, the form is shallow in r²SCAN, and may ionise in a larger cell. In 2, the form lies over another that a wider search found at its site. In 5, the form is of a sort that in HSE06 is almost never as stable as charge +1, except in Ga-rich films with no In. In 2, the form leaves a lasting rearrangement of the film.", "r²SCAN": 0.05, "LAK": 0.03, "HSE06": 0.03}]}, {"quantity": "the mean over a film of the In 3d shift of a metal with a share of the trapped electrons at charge −1 (with two electrons trapped on metals), with the hole, in eV", "methods_and_checks": ["Plane-wave PAW DFT in VASP 6.6.1, with the potentials In_d, Ga_d_GW, Zn, O and H, at 450 eV, in a periodic amorphous cell of about 72 metal atoms, made self-consistent at the one k-point (¼, ¼, ¼). Each run begins with a rough one in PBEsol, which in a charged cell gives a BRMIX warning, as it starts from neutral atoms. Every run is a single point at a structure that r²SCAN relaxed in our DFT code, in a cell that a learned potential had quenched. A defect's structure is a minimum from a search about one site. It needn't be the lowest there, nor its charge the stable one. The cell has one defect for about 100 O, and a uniform background cancels any charge. Its O are matched to the perfect film's by the least movement, which also names any vacant site, and a distance from the defect is from the nearest of that site and its H. r²SCAN and LAK are meta-GGAs, and HSE06 is a screened hybrid. A shift is a core electron's binding energy, as XPS sees it, less its element's mean in the perfect cell. An initial-state shift has no hole, and is that of the depth of r²SCAN's 1s level, for the metals too. A shift with the hole comes from the cost in total energy of taking an electron from one atom's O 1s, In 3d, Ga 2p or Zn 2p shell and out of the cell, while the valence electrons relax, without spin, and the atoms and the other core electrons are held. That cost less the 1s level's depth is set against its mean over eight O, or two atoms of that metal, drawn at random from the perfect cell, and the difference is added to the initial-state shift. A defect's cell is aligned with the perfect one on the levels of the half of the atoms that lie furthest from the defect. The atoms described are any hydroxyl's O, the nearest metal to any H on metal and, where electrons are trapped, the nearby metal or pair of metals whose spheres gain most s electrons in r²SCAN. Beside an H, those must also match the metals that hold the electrons in our DFT code. If that leaves no O or no metal, the most changed one is added, which is that within 4 Å whose 1s level the defect moves most, up or down. In, Ga and Zn count as bonded to O within 2.65, 2.35 and 2.5 Å, and to H within 2.45, 2.2 and 2.25, and H to O within 1.3. An initial-state shift can have the wrong sign beside a defect: in our first 450 or so defects, r²SCAN's hole added 0.4 to 1.0 eV at a hydroxyl, and took 0.3 to 1.0 eV from a metal with trapped electrons, 0.2 ± 0.1 from a hydride's metal and 0.1 ± 0.2 from an O beside a vacancy. Beside a charged defect that was alone, with no free carriers, the shifts would be roughly 0.2 eV higher for each positive charge and lower for each negative one, which can be 100% of them, and that isn't added. The few drawn atoms leave the zero of the shifts with a hole unsure by about 0.04 eV, or 8% of a shift of 0.5 eV. In five defects' cells, a cutoff of 600 eV or four k-points moved r²SCAN's shifts by at most 0.01 eV, or 2% of their mean size. Between gases, such shifts were within about 5% of those of PySCF with all electrons, though each metal had only two or three gases. No larger cell was tried, and no second code has repeated a film. Against hydroxyls' measured O 1s shifts in eight crystalline hydroxides and oxyhydroxides, r²SCAN's were 14% (0.16 eV) off on average, mostly too small, which passes our bar of 25%. LAK's and HSE06's were 12% off. In amorphous InGaZnO₄, ZnGa₂O₄ and ZnAl₂O₄, seven separations of O 1s from a metal's line, less the same in that metal's own oxide, were 92% (0.23 eV) off in r²SCAN, which misses that bar, though the sources themselves scatter by 0.1 to 0.3 eV. The shifts of metal–metal bonds in GaSe and InSe had the right sign and were 33% too small, but are too few for a test. No shift at a vacancy or a hydride was checked. Sites with no such form, which can be most of them, give no value. Two sites that lead to one form count once, and a quantity is over those that have it in all its methods. The methods share their atoms, so they can agree on a difference that is only the sample's scatter."], "members": [{"member": "In:Ga:Zn = 1:1:0, cooled at 10 K/ps", "note": "Over 36 values, with a standard error of about 0.05. In 36, the form is of a sort that in HSE06 is almost never as stable as charge +1, except in Ga-rich films with no In. In 5, the form leaves a lasting rearrangement of the film. In 16, the form is shallow in r²SCAN, and may ionise in a larger cell. In 18, the form lies over another that a wider search found at its site. In 2, the form relaxes to another structure in HSE06.", "r²SCAN": -0.46, "LAK": -0.47, "HSE06": -0.51}, {"member": "In:Ga:Zn = 1:1:1, cooled at 10 K/ps", "note": "Over 50 values, with a standard error of about 0.05. In 31, the form is shallow in r²SCAN, and may ionise in a larger cell. In 50, the form is of a sort that in HSE06 is almost never as stable as charge +1, except in Ga-rich films with no In. In 30, the form lies over another that a wider search found at its site. In 9, the form leaves a lasting rearrangement of the film. In 3, the form relaxes to another structure in HSE06.", "r²SCAN": -0.46, "LAK": -0.46, "HSE06": -0.53}, {"member": "In:Ga:Zn = 1:1:2, cooled at 30 K/ps", "note": "Over 23 values, with a standard error of about 0.05. In 23, the form is of a sort that in HSE06 is almost never as stable as charge +1, except in Ga-rich films with no In. In 11, the form is shallow in r²SCAN, and may ionise in a larger cell. In 10, the form leaves a lasting rearrangement of the film. In 10, the form lies over another that a wider search found at its site.", "r²SCAN": -0.37, "LAK": -0.38, "HSE06": -0.41}, {"member": "In:Ga:Zn = 1:1:4, cooled at 10 K/ps", "note": "Over 15 values, with a standard error of about 0.07. In 9, the form is shallow in r²SCAN, and may ionise in a larger cell. In 6, the form lies over another that a wider search found at its site. In 15, the form is of a sort that in HSE06 is almost never as stable as charge +1, except in Ga-rich films with no In. In 4, the form leaves a lasting rearrangement of the film.", "r²SCAN": -0.51, "LAK": -0.54, "HSE06": -0.57}], "agreement": {"margin": 0.1, "all methods": {"on_each_member's_sign": {"agree": 4, "disagree": 0}, "on_each_pair's_order": {"agree": 1, "disagree": 0, "too_close_to_tell": 5}}, "LAK against r²SCAN": {"on_each_member's_sign": {"agree": 4, "disagree": 0}, "on_each_pair's_order": {"agree": 1, "disagree": 0, "too_close_to_tell": 5}, "mean_difference": -0.0125, "mean_absolute_difference_as_percent_of_the_mean_size": 2.8, "mean_absolute_difference_in_changes_between_members_as_percent_of_their_mean_size": null}, "HSE06 against r²SCAN": {"on_each_member's_sign": {"agree": 4, "disagree": 0}, "on_each_pair's_order": {"agree": 1, "disagree": 0, "too_close_to_tell": 5}, "mean_difference": -0.055, "mean_absolute_difference_as_percent_of_the_mean_size": 12.2, "mean_absolute_difference_in_changes_between_members_as_percent_of_their_mean_size": null}}}, {"quantity": "the mean over a film of the In 3d shift of the nearest metal to an H on metal at charge +1, with the hole, in eV", "methods_and_checks": ["Plane-wave PAW DFT in VASP 6.6.1, with the potentials In_d, Ga_d_GW, Zn, O and H, at 450 eV, in a periodic amorphous cell of about 72 metal atoms, made self-consistent at the one k-point (¼, ¼, ¼). Each run begins with a rough one in PBEsol, which in a charged cell gives a BRMIX warning, as it starts from neutral atoms. Every run is a single point at a structure that r²SCAN relaxed in our DFT code, in a cell that a learned potential had quenched. A defect's structure is a minimum from a search about one site. It needn't be the lowest there, nor its charge the stable one. The cell has one defect for about 100 O, and a uniform background cancels any charge. Its O are matched to the perfect film's by the least movement, which also names any vacant site, and a distance from the defect is from the nearest of that site and its H. r²SCAN and LAK are meta-GGAs, and HSE06 is a screened hybrid. A shift is a core electron's binding energy, as XPS sees it, less its element's mean in the perfect cell. An initial-state shift has no hole, and is that of the depth of r²SCAN's 1s level, for the metals too. A shift with the hole comes from the cost in total energy of taking an electron from one atom's O 1s, In 3d, Ga 2p or Zn 2p shell and out of the cell, while the valence electrons relax, without spin, and the atoms and the other core electrons are held. That cost less the 1s level's depth is set against its mean over eight O, or two atoms of that metal, drawn at random from the perfect cell, and the difference is added to the initial-state shift. A defect's cell is aligned with the perfect one on the levels of the half of the atoms that lie furthest from the defect. The atoms described are any hydroxyl's O, the nearest metal to any H on metal and, where electrons are trapped, the nearby metal or pair of metals whose spheres gain most s electrons in r²SCAN. Beside an H, those must also match the metals that hold the electrons in our DFT code. If that leaves no O or no metal, the most changed one is added, which is that within 4 Å whose 1s level the defect moves most, up or down. In, Ga and Zn count as bonded to O within 2.65, 2.35 and 2.5 Å, and to H within 2.45, 2.2 and 2.25, and H to O within 1.3. An initial-state shift can have the wrong sign beside a defect: in our first 450 or so defects, r²SCAN's hole added 0.4 to 1.0 eV at a hydroxyl, and took 0.3 to 1.0 eV from a metal with trapped electrons, 0.2 ± 0.1 from a hydride's metal and 0.1 ± 0.2 from an O beside a vacancy. Beside a charged defect that was alone, with no free carriers, the shifts would be roughly 0.2 eV higher for each positive charge and lower for each negative one, which can be 100% of them, and that isn't added. The few drawn atoms leave the zero of the shifts with a hole unsure by about 0.04 eV, or 8% of a shift of 0.5 eV. In five defects' cells, a cutoff of 600 eV or four k-points moved r²SCAN's shifts by at most 0.01 eV, or 2% of their mean size. Between gases, such shifts were within about 5% of those of PySCF with all electrons, though each metal had only two or three gases. No larger cell was tried, and no second code has repeated a film. Against hydroxyls' measured O 1s shifts in eight crystalline hydroxides and oxyhydroxides, r²SCAN's were 14% (0.16 eV) off on average, mostly too small, which passes our bar of 25%. LAK's and HSE06's were 12% off. In amorphous InGaZnO₄, ZnGa₂O₄ and ZnAl₂O₄, seven separations of O 1s from a metal's line, less the same in that metal's own oxide, were 92% (0.23 eV) off in r²SCAN, which misses that bar, though the sources themselves scatter by 0.1 to 0.3 eV. The shifts of metal–metal bonds in GaSe and InSe had the right sign and were 33% too small, but are too few for a test. No shift at a vacancy or a hydride was checked. Sites with no such form, which can be most of them, give no value. Two sites that lead to one form count once, and a quantity is over those that have it in all its methods. The methods share their atoms, so they can agree on a difference that is only the sample's scatter."], "members": [{"member": "In:Ga:Zn = 1:1:0, cooled at 10 K/ps", "note": "Over 7 values, with a standard error of about 0.09. In 2, the form leaves a lasting rearrangement of the film. In 1, the form relaxes to another structure in HSE06.", "r²SCAN": 0.22, "LAK": 0.22, "HSE06": 0.23}, {"member": "In:Ga:Zn = 1:1:1, cooled at 10 K/ps", "note": "Over 9 values, with a standard error of about 0.09. In 2, the form leaves a lasting rearrangement of the film. In 1, the form relaxes to another structure in HSE06.", "r²SCAN": 0.19, "LAK": 0.2, "HSE06": 0.19}], "agreement": {"margin": 0.12, "all methods": {"on_each_member's_sign": {"agree": 2, "disagree": 0}, "on_each_pair's_order": {"agree": 0, "disagree": 0, "too_close_to_tell": 1}}, "LAK against r²SCAN": {"on_each_member's_sign": {"agree": 2, "disagree": 0}, "on_each_pair's_order": {"agree": 0, "disagree": 0, "too_close_to_tell": 1}, "mean_difference": 0.005, "mean_absolute_difference_as_percent_of_the_mean_size": 2.4, "mean_absolute_difference_in_changes_between_members_as_percent_of_their_mean_size": null}, "HSE06 against r²SCAN": {"on_each_member's_sign": {"agree": 2, "disagree": 0}, "on_each_pair's_order": {"agree": 0, "disagree": 0, "too_close_to_tell": 1}, "mean_difference": 0.005, "mean_absolute_difference_as_percent_of_the_mean_size": 2.4, "mean_absolute_difference_in_changes_between_members_as_percent_of_their_mean_size": null}}}, {"quantity": "the mean over a film of the In 3d shift of the nearest metal to an H on metal at charge −1 (with two electrons trapped on metals), with the hole, in eV", "methods_and_checks": ["Plane-wave PAW DFT in VASP 6.6.1, with the potentials In_d, Ga_d_GW, Zn, O and H, at 450 eV, in a periodic amorphous cell of about 72 metal atoms, made self-consistent at the one k-point (¼, ¼, ¼). Each run begins with a rough one in PBEsol, which in a charged cell gives a BRMIX warning, as it starts from neutral atoms. Every run is a single point at a structure that r²SCAN relaxed in our DFT code, in a cell that a learned potential had quenched. A defect's structure is a minimum from a search about one site. It needn't be the lowest there, nor its charge the stable one. The cell has one defect for about 100 O, and a uniform background cancels any charge. Its O are matched to the perfect film's by the least movement, which also names any vacant site, and a distance from the defect is from the nearest of that site and its H. r²SCAN and LAK are meta-GGAs, and HSE06 is a screened hybrid. A shift is a core electron's binding energy, as XPS sees it, less its element's mean in the perfect cell. An initial-state shift has no hole, and is that of the depth of r²SCAN's 1s level, for the metals too. A shift with the hole comes from the cost in total energy of taking an electron from one atom's O 1s, In 3d, Ga 2p or Zn 2p shell and out of the cell, while the valence electrons relax, without spin, and the atoms and the other core electrons are held. That cost less the 1s level's depth is set against its mean over eight O, or two atoms of that metal, drawn at random from the perfect cell, and the difference is added to the initial-state shift. A defect's cell is aligned with the perfect one on the levels of the half of the atoms that lie furthest from the defect. The atoms described are any hydroxyl's O, the nearest metal to any H on metal and, where electrons are trapped, the nearby metal or pair of metals whose spheres gain most s electrons in r²SCAN. Beside an H, those must also match the metals that hold the electrons in our DFT code. If that leaves no O or no metal, the most changed one is added, which is that within 4 Å whose 1s level the defect moves most, up or down. In, Ga and Zn count as bonded to O within 2.65, 2.35 and 2.5 Å, and to H within 2.45, 2.2 and 2.25, and H to O within 1.3. An initial-state shift can have the wrong sign beside a defect: in our first 450 or so defects, r²SCAN's hole added 0.4 to 1.0 eV at a hydroxyl, and took 0.3 to 1.0 eV from a metal with trapped electrons, 0.2 ± 0.1 from a hydride's metal and 0.1 ± 0.2 from an O beside a vacancy. Beside a charged defect that was alone, with no free carriers, the shifts would be roughly 0.2 eV higher for each positive charge and lower for each negative one, which can be 100% of them, and that isn't added. The few drawn atoms leave the zero of the shifts with a hole unsure by about 0.04 eV, or 8% of a shift of 0.5 eV. In five defects' cells, a cutoff of 600 eV or four k-points moved r²SCAN's shifts by at most 0.01 eV, or 2% of their mean size. Between gases, such shifts were within about 5% of those of PySCF with all electrons, though each metal had only two or three gases. No larger cell was tried, and no second code has repeated a film. Against hydroxyls' measured O 1s shifts in eight crystalline hydroxides and oxyhydroxides, r²SCAN's were 14% (0.16 eV) off on average, mostly too small, which passes our bar of 25%. LAK's and HSE06's were 12% off. In amorphous InGaZnO₄, ZnGa₂O₄ and ZnAl₂O₄, seven separations of O 1s from a metal's line, less the same in that metal's own oxide, were 92% (0.23 eV) off in r²SCAN, which misses that bar, though the sources themselves scatter by 0.1 to 0.3 eV. The shifts of metal–metal bonds in GaSe and InSe had the right sign and were 33% too small, but are too few for a test. No shift at a vacancy or a hydride was checked. Sites with no such form, which can be most of them, give no value. Two sites that lead to one form count once, and a quantity is over those that have it in all its methods. The methods share their atoms, so they can agree on a difference that is only the sample's scatter."], "members": [{"member": "In:Ga:Zn = 1:1:0, cooled at 10 K/ps", "note": "Over 12 values, with a standard error of about 0.07. In 12, the form is of a sort that in HSE06 is almost never as stable as charge +1, except in Ga-rich films with no In. In 7, the form is shallow in r²SCAN, and may ionise in a larger cell. In 5, the form lies over another that a wider search found at its site. In 1, the form relaxes to another structure in HSE06.", "r²SCAN": -0.22, "LAK": -0.23, "HSE06": -0.24}, {"member": "In:Ga:Zn = 1:1:1, cooled at 10 K/ps", "note": "Over 16 values, with a standard error of about 0.07. In 9, the form is shallow in r²SCAN, and may ionise in a larger cell. In 13, the form lies over another that a wider search found at its site. In 16, the form is of a sort that in HSE06 is almost never as stable as charge +1, except in Ga-rich films with no In. In 2, the form leaves a lasting rearrangement of the film.", "HSE06": -0.21}]}, {"quantity": "the mean over a film of the O 1s shift of the most changed O within 4 Å at charge +1, with the hole, in eV", "methods_and_checks": ["Plane-wave PAW DFT in VASP 6.6.1, with the potentials In_d, Ga_d_GW, Zn, O and H, at 450 eV, in a periodic amorphous cell of about 72 metal atoms, made self-consistent at the one k-point (¼, ¼, ¼). Each run begins with a rough one in PBEsol, which in a charged cell gives a BRMIX warning, as it starts from neutral atoms. Every run is a single point at a structure that r²SCAN relaxed in our DFT code, in a cell that a learned potential had quenched. A defect's structure is a minimum from a search about one site. It needn't be the lowest there, nor its charge the stable one. The cell has one defect for about 100 O, and a uniform background cancels any charge. Its O are matched to the perfect film's by the least movement, which also names any vacant site, and a distance from the defect is from the nearest of that site and its H. r²SCAN and LAK are meta-GGAs, and HSE06 is a screened hybrid. A shift is a core electron's binding energy, as XPS sees it, less its element's mean in the perfect cell. An initial-state shift has no hole, and is that of the depth of r²SCAN's 1s level, for the metals too. A shift with the hole comes from the cost in total energy of taking an electron from one atom's O 1s, In 3d, Ga 2p or Zn 2p shell and out of the cell, while the valence electrons relax, without spin, and the atoms and the other core electrons are held. That cost less the 1s level's depth is set against its mean over eight O, or two atoms of that metal, drawn at random from the perfect cell, and the difference is added to the initial-state shift. A defect's cell is aligned with the perfect one on the levels of the half of the atoms that lie furthest from the defect. The atoms described are any hydroxyl's O, the nearest metal to any H on metal and, where electrons are trapped, the nearby metal or pair of metals whose spheres gain most s electrons in r²SCAN. Beside an H, those must also match the metals that hold the electrons in our DFT code. If that leaves no O or no metal, the most changed one is added, which is that within 4 Å whose 1s level the defect moves most, up or down. In, Ga and Zn count as bonded to O within 2.65, 2.35 and 2.5 Å, and to H within 2.45, 2.2 and 2.25, and H to O within 1.3. An initial-state shift can have the wrong sign beside a defect: in our first 450 or so defects, r²SCAN's hole added 0.4 to 1.0 eV at a hydroxyl, and took 0.3 to 1.0 eV from a metal with trapped electrons, 0.2 ± 0.1 from a hydride's metal and 0.1 ± 0.2 from an O beside a vacancy. Beside a charged defect that was alone, with no free carriers, the shifts would be roughly 0.2 eV higher for each positive charge and lower for each negative one, which can be 100% of them, and that isn't added. The few drawn atoms leave the zero of the shifts with a hole unsure by about 0.04 eV, or 8% of a shift of 0.5 eV. In five defects' cells, a cutoff of 600 eV or four k-points moved r²SCAN's shifts by at most 0.01 eV, or 2% of their mean size. Between gases, such shifts were within about 5% of those of PySCF with all electrons, though each metal had only two or three gases. No larger cell was tried, and no second code has repeated a film. Against hydroxyls' measured O 1s shifts in eight crystalline hydroxides and oxyhydroxides, r²SCAN's were 14% (0.16 eV) off on average, mostly too small, which passes our bar of 25%. LAK's and HSE06's were 12% off. In amorphous InGaZnO₄, ZnGa₂O₄ and ZnAl₂O₄, seven separations of O 1s from a metal's line, less the same in that metal's own oxide, were 92% (0.23 eV) off in r²SCAN, which misses that bar, though the sources themselves scatter by 0.1 to 0.3 eV. The shifts of metal–metal bonds in GaSe and InSe had the right sign and were 33% too small, but are too few for a test. No shift at a vacancy or a hydride was checked. Sites with no such form, which can be most of them, give no value. Two sites that lead to one form count once, and a quantity is over those that have it in all its methods. The methods share their atoms, so they can agree on a difference that is only the sample's scatter."], "members": [{"member": "In:Ga:Zn = 1:1:0, cooled at 10 K/ps", "note": "Over 24 values, with a standard error of about 0.09. In 4, the form leaves a lasting rearrangement of the film. In 1, the form relaxes to another structure in HSE06. In 1, the form lies over another that a wider search found at its site.", "r²SCAN": 0.22, "LAK": 0.23, "HSE06": 0.23}, {"member": "In:Ga:Zn = 1:1:1, cooled at 10 K/ps", "note": "Over 48 values, with a standard error of about 0.06. In 10, the form leaves a lasting rearrangement of the film. In 4, the form lies over another that a wider search found at its site. In 2, the form relaxes to another structure in HSE06.", "r²SCAN": 0.16, "LAK": 0.17, "HSE06": 0.17}, {"member": "In:Ga:Zn = 1:1:2, cooled at 30 K/ps", "note": "Over 24 values, with a standard error of about 0.10. In 4, the form lies over another that a wider search found at its site. In 5, the form leaves a lasting rearrangement of the film.", "r²SCAN": 0.29, "LAK": 0.3, "HSE06": 0.3}, {"member": "In:Ga:Zn = 1:1:4, cooled at 10 K/ps", "note": "Over 18 values, with a standard error of about 0.10. In 4, the form leaves a lasting rearrangement of the film.", "r²SCAN": 0.28, "LAK": 0.29, "HSE06": 0.3}], "agreement": {"all methods": {"on_each_member's_sign": {"agree": 4, "disagree": 0}, "on_each_pair's_order": {"agree": 0, "disagree": 0, "too_close_to_tell": 6}}, "LAK against r²SCAN": {"on_each_member's_sign": {"agree": 4, "disagree": 0}, "on_each_pair's_order": {"agree": 0, "disagree": 0, "too_close_to_tell": 6}, "mean_difference": 0.01, "mean_absolute_difference_as_percent_of_the_mean_size": 4.2, "mean_absolute_difference_in_changes_between_members_as_percent_of_their_mean_size": null}, "HSE06 against r²SCAN": {"on_each_member's_sign": {"agree": 4, "disagree": 0}, "on_each_pair's_order": {"agree": 0, "disagree": 0, "too_close_to_tell": 6}, "mean_difference": 0.0125, "mean_absolute_difference_as_percent_of_the_mean_size": 5.3, "mean_absolute_difference_in_changes_between_members_as_percent_of_their_mean_size": null}}}, {"quantity": "the mean over a film of the O 1s shift of the most changed O within 4 Å at charge −1 (with two electrons trapped on metals), with the hole, in eV", "methods_and_checks": ["Plane-wave PAW DFT in VASP 6.6.1, with the potentials In_d, Ga_d_GW, Zn, O and H, at 450 eV, in a periodic amorphous cell of about 72 metal atoms, made self-consistent at the one k-point (¼, ¼, ¼). Each run begins with a rough one in PBEsol, which in a charged cell gives a BRMIX warning, as it starts from neutral atoms. Every run is a single point at a structure that r²SCAN relaxed in our DFT code, in a cell that a learned potential had quenched. A defect's structure is a minimum from a search about one site. It needn't be the lowest there, nor its charge the stable one. The cell has one defect for about 100 O, and a uniform background cancels any charge. Its O are matched to the perfect film's by the least movement, which also names any vacant site, and a distance from the defect is from the nearest of that site and its H. r²SCAN and LAK are meta-GGAs, and HSE06 is a screened hybrid. A shift is a core electron's binding energy, as XPS sees it, less its element's mean in the perfect cell. An initial-state shift has no hole, and is that of the depth of r²SCAN's 1s level, for the metals too. A shift with the hole comes from the cost in total energy of taking an electron from one atom's O 1s, In 3d, Ga 2p or Zn 2p shell and out of the cell, while the valence electrons relax, without spin, and the atoms and the other core electrons are held. That cost less the 1s level's depth is set against its mean over eight O, or two atoms of that metal, drawn at random from the perfect cell, and the difference is added to the initial-state shift. A defect's cell is aligned with the perfect one on the levels of the half of the atoms that lie furthest from the defect. The atoms described are any hydroxyl's O, the nearest metal to any H on metal and, where electrons are trapped, the nearby metal or pair of metals whose spheres gain most s electrons in r²SCAN. Beside an H, those must also match the metals that hold the electrons in our DFT code. If that leaves no O or no metal, the most changed one is added, which is that within 4 Å whose 1s level the defect moves most, up or down. In, Ga and Zn count as bonded to O within 2.65, 2.35 and 2.5 Å, and to H within 2.45, 2.2 and 2.25, and H to O within 1.3. An initial-state shift can have the wrong sign beside a defect: in our first 450 or so defects, r²SCAN's hole added 0.4 to 1.0 eV at a hydroxyl, and took 0.3 to 1.0 eV from a metal with trapped electrons, 0.2 ± 0.1 from a hydride's metal and 0.1 ± 0.2 from an O beside a vacancy. Beside a charged defect that was alone, with no free carriers, the shifts would be roughly 0.2 eV higher for each positive charge and lower for each negative one, which can be 100% of them, and that isn't added. The few drawn atoms leave the zero of the shifts with a hole unsure by about 0.04 eV, or 8% of a shift of 0.5 eV. In five defects' cells, a cutoff of 600 eV or four k-points moved r²SCAN's shifts by at most 0.01 eV, or 2% of their mean size. Between gases, such shifts were within about 5% of those of PySCF with all electrons, though each metal had only two or three gases. No larger cell was tried, and no second code has repeated a film. Against hydroxyls' measured O 1s shifts in eight crystalline hydroxides and oxyhydroxides, r²SCAN's were 14% (0.16 eV) off on average, mostly too small, which passes our bar of 25%. LAK's and HSE06's were 12% off. In amorphous InGaZnO₄, ZnGa₂O₄ and ZnAl₂O₄, seven separations of O 1s from a metal's line, less the same in that metal's own oxide, were 92% (0.23 eV) off in r²SCAN, which misses that bar, though the sources themselves scatter by 0.1 to 0.3 eV. The shifts of metal–metal bonds in GaSe and InSe had the right sign and were 33% too small, but are too few for a test. No shift at a vacancy or a hydride was checked. Sites with no such form, which can be most of them, give no value. Two sites that lead to one form count once, and a quantity is over those that have it in all its methods. The methods share their atoms, so they can agree on a difference that is only the sample's scatter."], "members": [{"member": "In:Ga:Zn = 1:1:0, cooled at 10 K/ps", "note": "Over 33 values, with a standard error of about 0.10. In 33, the form is of a sort that in HSE06 is almost never as stable as charge +1, except in Ga-rich films with no In. In 6, the form leaves a lasting rearrangement of the film. In 19, the form lies over another that a wider search found at its site. In 14, the form is shallow in r²SCAN, and may ionise in a larger cell. In 2, the form relaxes to another structure in HSE06.", "r²SCAN": -0.36, "LAK": -0.38, "HSE06": -0.38}, {"member": "In:Ga:Zn = 1:1:1, cooled at 10 K/ps", "note": "Over 66 values, with a standard error of about 0.06. In 13, the form leaves a lasting rearrangement of the film. In 44, the form lies over another that a wider search found at its site. In 66, the form is of a sort that in HSE06 is almost never as stable as charge +1, except in Ga-rich films with no In. In 36, the form is shallow in r²SCAN, and may ionise in a larger cell. In 2, the form relaxes to another structure in HSE06.", "r²SCAN": -0.38, "LAK": -0.4, "HSE06": -0.41}, {"member": "In:Ga:Zn = 1:1:2, cooled at 30 K/ps", "note": "Over 29 values, with a standard error of about 0.11. In 15, the form is shallow in r²SCAN, and may ionise in a larger cell. In 10, the form leaves a lasting rearrangement of the film. In 13, the form lies over another that a wider search found at its site. In 29, the form is of a sort that in HSE06 is almost never as stable as charge +1, except in Ga-rich films with no In.", "r²SCAN": -0.3, "LAK": -0.31, "HSE06": -0.33}, {"member": "In:Ga:Zn = 1:1:4, cooled at 10 K/ps", "note": "Over 22 values, with a standard error of about 0.12. In 13, the form is shallow in r²SCAN, and may ionise in a larger cell. In 9, the form lies over another that a wider search found at its site. In 22, the form is of a sort that in HSE06 is almost never as stable as charge +1, except in Ga-rich films with no In. In 6, the form leaves a lasting rearrangement of the film.", "r²SCAN": -0.38, "LAK": -0.41, "HSE06": -0.42}], "agreement": {"margin": 0.17, "all methods": {"on_each_member's_sign": {"agree": 4, "disagree": 0}, "on_each_pair's_order": {"agree": 0, "disagree": 0, "too_close_to_tell": 6}}, "LAK against r²SCAN": {"on_each_member's_sign": {"agree": 4, "disagree": 0}, "on_each_pair's_order": {"agree": 0, "disagree": 0, "too_close_to_tell": 6}, "mean_difference": -0.02, "mean_absolute_difference_as_percent_of_the_mean_size": 5.6, "mean_absolute_difference_in_changes_between_members_as_percent_of_their_mean_size": null}, "HSE06 against r²SCAN": {"on_each_member's_sign": {"agree": 4, "disagree": 0}, "on_each_pair's_order": {"agree": 0, "disagree": 0, "too_close_to_tell": 6}, "mean_difference": -0.03, "mean_absolute_difference_as_percent_of_the_mean_size": 8.5, "mean_absolute_difference_in_changes_between_members_as_percent_of_their_mean_size": null}}}, {"quantity": "the mean over a film of the change from the perfect film in the mean initial-state shift of the O within 4 Å of the defect at charge +1, in eV", "methods_and_checks": ["Plane-wave PAW DFT in VASP 6.6.1, with the potentials In_d, Ga_d_GW, Zn, O and H, at 450 eV, in a periodic amorphous cell of about 72 metal atoms, made self-consistent at the one k-point (¼, ¼, ¼). Each run begins with a rough one in PBEsol, which in a charged cell gives a BRMIX warning, as it starts from neutral atoms. Every run is a single point at a structure that r²SCAN relaxed in our DFT code, in a cell that a learned potential had quenched. A defect's structure is a minimum from a search about one site. It needn't be the lowest there, nor its charge the stable one. The cell has one defect for about 100 O, and a uniform background cancels any charge. Its O are matched to the perfect film's by the least movement, which also names any vacant site, and a distance from the defect is from the nearest of that site and its H. r²SCAN and LAK are meta-GGAs, and HSE06 is a screened hybrid. A shift is a core electron's binding energy, as XPS sees it, less its element's mean in the perfect cell. An initial-state shift has no hole, and is that of the depth of r²SCAN's 1s level, for the metals too. A shift with the hole comes from the cost in total energy of taking an electron from one atom's O 1s, In 3d, Ga 2p or Zn 2p shell and out of the cell, while the valence electrons relax, without spin, and the atoms and the other core electrons are held. That cost less the 1s level's depth is set against its mean over eight O, or two atoms of that metal, drawn at random from the perfect cell, and the difference is added to the initial-state shift. A defect's cell is aligned with the perfect one on the levels of the half of the atoms that lie furthest from the defect. The atoms described are any hydroxyl's O, the nearest metal to any H on metal and, where electrons are trapped, the nearby metal or pair of metals whose spheres gain most s electrons in r²SCAN. Beside an H, those must also match the metals that hold the electrons in our DFT code. If that leaves no O or no metal, the most changed one is added, which is that within 4 Å whose 1s level the defect moves most, up or down. In, Ga and Zn count as bonded to O within 2.65, 2.35 and 2.5 Å, and to H within 2.45, 2.2 and 2.25, and H to O within 1.3. An initial-state shift can have the wrong sign beside a defect: in our first 450 or so defects, r²SCAN's hole added 0.4 to 1.0 eV at a hydroxyl, and took 0.3 to 1.0 eV from a metal with trapped electrons, 0.2 ± 0.1 from a hydride's metal and 0.1 ± 0.2 from an O beside a vacancy. Beside a charged defect that was alone, with no free carriers, the shifts would be roughly 0.2 eV higher for each positive charge and lower for each negative one, which can be 100% of them, and that isn't added. The few drawn atoms leave the zero of the shifts with a hole unsure by about 0.04 eV, or 8% of a shift of 0.5 eV. In five defects' cells, a cutoff of 600 eV or four k-points moved r²SCAN's shifts by at most 0.01 eV, or 2% of their mean size. Between gases, such shifts were within about 5% of those of PySCF with all electrons, though each metal had only two or three gases. No larger cell was tried, and no second code has repeated a film. Against hydroxyls' measured O 1s shifts in eight crystalline hydroxides and oxyhydroxides, r²SCAN's were 14% (0.16 eV) off on average, mostly too small, which passes our bar of 25%. LAK's and HSE06's were 12% off. In amorphous InGaZnO₄, ZnGa₂O₄ and ZnAl₂O₄, seven separations of O 1s from a metal's line, less the same in that metal's own oxide, were 92% (0.23 eV) off in r²SCAN, which misses that bar, though the sources themselves scatter by 0.1 to 0.3 eV. The shifts of metal–metal bonds in GaSe and InSe had the right sign and were 33% too small, but are too few for a test. No shift at a vacancy or a hydride was checked. Sites with no such form, which can be most of them, give no value. Two sites that lead to one form count once, and a quantity is over those that have it in all its methods. The methods share their atoms, so they can agree on a difference that is only the sample's scatter."], "members": [{"member": "In:Ga:Zn = 1:1:0, cooled at 10 K/ps", "note": "Over 24 values, with a standard error of about 0.02. In 4, the form leaves a lasting rearrangement of the film. In 1, the form relaxes to another structure in HSE06. In 1, the form lies over another that a wider search found at its site.", "r²SCAN": 0.11}, {"member": "In:Ga:Zn = 1:1:1, cooled at 10 K/ps", "note": "Over 48 values, with a standard error of about 0.01. In 10, the form leaves a lasting rearrangement of the film. In 4, the form lies over another that a wider search found at its site. In 2, the form relaxes to another structure in HSE06.", "r²SCAN": 0.11}, {"member": "In:Ga:Zn = 1:1:2, cooled at 30 K/ps", "note": "Over 24 values, with a standard error of about 0.02. In 4, the form lies over another that a wider search found at its site. In 5, the form leaves a lasting rearrangement of the film."}, {"member": "In:Ga:Zn = 1:1:4, cooled at 10 K/ps", "note": "Over 18 values, with a standard error of about 0.03. In 4, the form leaves a lasting rearrangement of the film.", "r²SCAN": 0.12}]}, {"quantity": "the mean over a film of the change from the perfect film in the mean initial-state shift of the O within 4 Å of the defect at charge −1 (with two electrons trapped on metals), in eV", "methods_and_checks": ["Plane-wave PAW DFT in VASP 6.6.1, with the potentials In_d, Ga_d_GW, Zn, O and H, at 450 eV, in a periodic amorphous cell of about 72 metal atoms, made self-consistent at the one k-point (¼, ¼, ¼). Each run begins with a rough one in PBEsol, which in a charged cell gives a BRMIX warning, as it starts from neutral atoms. Every run is a single point at a structure that r²SCAN relaxed in our DFT code, in a cell that a learned potential had quenched. A defect's structure is a minimum from a search about one site. It needn't be the lowest there, nor its charge the stable one. The cell has one defect for about 100 O, and a uniform background cancels any charge. Its O are matched to the perfect film's by the least movement, which also names any vacant site, and a distance from the defect is from the nearest of that site and its H. r²SCAN and LAK are meta-GGAs, and HSE06 is a screened hybrid. A shift is a core electron's binding energy, as XPS sees it, less its element's mean in the perfect cell. An initial-state shift has no hole, and is that of the depth of r²SCAN's 1s level, for the metals too. A shift with the hole comes from the cost in total energy of taking an electron from one atom's O 1s, In 3d, Ga 2p or Zn 2p shell and out of the cell, while the valence electrons relax, without spin, and the atoms and the other core electrons are held. That cost less the 1s level's depth is set against its mean over eight O, or two atoms of that metal, drawn at random from the perfect cell, and the difference is added to the initial-state shift. A defect's cell is aligned with the perfect one on the levels of the half of the atoms that lie furthest from the defect. The atoms described are any hydroxyl's O, the nearest metal to any H on metal and, where electrons are trapped, the nearby metal or pair of metals whose spheres gain most s electrons in r²SCAN. Beside an H, those must also match the metals that hold the electrons in our DFT code. If that leaves no O or no metal, the most changed one is added, which is that within 4 Å whose 1s level the defect moves most, up or down. In, Ga and Zn count as bonded to O within 2.65, 2.35 and 2.5 Å, and to H within 2.45, 2.2 and 2.25, and H to O within 1.3. An initial-state shift can have the wrong sign beside a defect: in our first 450 or so defects, r²SCAN's hole added 0.4 to 1.0 eV at a hydroxyl, and took 0.3 to 1.0 eV from a metal with trapped electrons, 0.2 ± 0.1 from a hydride's metal and 0.1 ± 0.2 from an O beside a vacancy. Beside a charged defect that was alone, with no free carriers, the shifts would be roughly 0.2 eV higher for each positive charge and lower for each negative one, which can be 100% of them, and that isn't added. The few drawn atoms leave the zero of the shifts with a hole unsure by about 0.04 eV, or 8% of a shift of 0.5 eV. In five defects' cells, a cutoff of 600 eV or four k-points moved r²SCAN's shifts by at most 0.01 eV, or 2% of their mean size. Between gases, such shifts were within about 5% of those of PySCF with all electrons, though each metal had only two or three gases. No larger cell was tried, and no second code has repeated a film. Against hydroxyls' measured O 1s shifts in eight crystalline hydroxides and oxyhydroxides, r²SCAN's were 14% (0.16 eV) off on average, mostly too small, which passes our bar of 25%. LAK's and HSE06's were 12% off. In amorphous InGaZnO₄, ZnGa₂O₄ and ZnAl₂O₄, seven separations of O 1s from a metal's line, less the same in that metal's own oxide, were 92% (0.23 eV) off in r²SCAN, which misses that bar, though the sources themselves scatter by 0.1 to 0.3 eV. The shifts of metal–metal bonds in GaSe and InSe had the right sign and were 33% too small, but are too few for a test. No shift at a vacancy or a hydride was checked. Sites with no such form, which can be most of them, give no value. Two sites that lead to one form count once, and a quantity is over those that have it in all its methods. The methods share their atoms, so they can agree on a difference that is only the sample's scatter."], "members": [{"member": "In:Ga:Zn = 1:1:0, cooled at 10 K/ps", "note": "Over 33 values, with a standard error of about 0.02. In 33, the form is of a sort that in HSE06 is almost never as stable as charge +1, except in Ga-rich films with no In. In 6, the form leaves a lasting rearrangement of the film. In 19, the form lies over another that a wider search found at its site. In 14, the form is shallow in r²SCAN, and may ionise in a larger cell. In 2, the form relaxes to another structure in HSE06.", "r²SCAN": -0.06}, {"member": "In:Ga:Zn = 1:1:1, cooled at 10 K/ps", "note": "Over 66 values, with a standard error of about 0.01. In 13, the form leaves a lasting rearrangement of the film. In 44, the form lies over another that a wider search found at its site. In 66, the form is of a sort that in HSE06 is almost never as stable as charge +1, except in Ga-rich films with no In. In 36, the form is shallow in r²SCAN, and may ionise in a larger cell. In 2, the form relaxes to another structure in HSE06.", "r²SCAN": -0.06}, {"member": "In:Ga:Zn = 1:1:2, cooled at 30 K/ps", "note": "Over 29 values, with a standard error of about 0.02. In 15, the form is shallow in r²SCAN, and may ionise in a larger cell. In 10, the form leaves a lasting rearrangement of the film. In 13, the form lies over another that a wider search found at its site. In 29, the form is of a sort that in HSE06 is almost never as stable as charge +1, except in Ga-rich films with no In.", "r²SCAN": -0.06}, {"member": "In:Ga:Zn = 1:1:4, cooled at 10 K/ps", "note": "Over 22 values, with a standard error of about 0.01. In 13, the form is shallow in r²SCAN, and may ionise in a larger cell. In 9, the form lies over another that a wider search found at its site. In 22, the form is of a sort that in HSE06 is almost never as stable as charge +1, except in Ga-rich films with no In. In 6, the form leaves a lasting rearrangement of the film.", "r²SCAN": -0.08}]}, {"quantity": "the mean over a film of the change from the perfect film in the number of the cell's O with an initial-state shift of over +0.8 eV at charge +1", "methods_and_checks": ["Plane-wave PAW DFT in VASP 6.6.1, with the potentials In_d, Ga_d_GW, Zn, O and H, at 450 eV, in a periodic amorphous cell of about 72 metal atoms, made self-consistent at the one k-point (¼, ¼, ¼). Each run begins with a rough one in PBEsol, which in a charged cell gives a BRMIX warning, as it starts from neutral atoms. Every run is a single point at a structure that r²SCAN relaxed in our DFT code, in a cell that a learned potential had quenched. A defect's structure is a minimum from a search about one site. It needn't be the lowest there, nor its charge the stable one. The cell has one defect for about 100 O, and a uniform background cancels any charge. Its O are matched to the perfect film's by the least movement, which also names any vacant site, and a distance from the defect is from the nearest of that site and its H. r²SCAN and LAK are meta-GGAs, and HSE06 is a screened hybrid. A shift is a core electron's binding energy, as XPS sees it, less its element's mean in the perfect cell. An initial-state shift has no hole, and is that of the depth of r²SCAN's 1s level, for the metals too. A shift with the hole comes from the cost in total energy of taking an electron from one atom's O 1s, In 3d, Ga 2p or Zn 2p shell and out of the cell, while the valence electrons relax, without spin, and the atoms and the other core electrons are held. That cost less the 1s level's depth is set against its mean over eight O, or two atoms of that metal, drawn at random from the perfect cell, and the difference is added to the initial-state shift. A defect's cell is aligned with the perfect one on the levels of the half of the atoms that lie furthest from the defect. The atoms described are any hydroxyl's O, the nearest metal to any H on metal and, where electrons are trapped, the nearby metal or pair of metals whose spheres gain most s electrons in r²SCAN. Beside an H, those must also match the metals that hold the electrons in our DFT code. If that leaves no O or no metal, the most changed one is added, which is that within 4 Å whose 1s level the defect moves most, up or down. In, Ga and Zn count as bonded to O within 2.65, 2.35 and 2.5 Å, and to H within 2.45, 2.2 and 2.25, and H to O within 1.3. An initial-state shift can have the wrong sign beside a defect: in our first 450 or so defects, r²SCAN's hole added 0.4 to 1.0 eV at a hydroxyl, and took 0.3 to 1.0 eV from a metal with trapped electrons, 0.2 ± 0.1 from a hydride's metal and 0.1 ± 0.2 from an O beside a vacancy. Beside a charged defect that was alone, with no free carriers, the shifts would be roughly 0.2 eV higher for each positive charge and lower for each negative one, which can be 100% of them, and that isn't added. The few drawn atoms leave the zero of the shifts with a hole unsure by about 0.04 eV, or 8% of a shift of 0.5 eV. In five defects' cells, a cutoff of 600 eV or four k-points moved r²SCAN's shifts by at most 0.01 eV, or 2% of their mean size. Between gases, such shifts were within about 5% of those of PySCF with all electrons, though each metal had only two or three gases. No larger cell was tried, and no second code has repeated a film. Against hydroxyls' measured O 1s shifts in eight crystalline hydroxides and oxyhydroxides, r²SCAN's were 14% (0.16 eV) off on average, mostly too small, which passes our bar of 25%. LAK's and HSE06's were 12% off. In amorphous InGaZnO₄, ZnGa₂O₄ and ZnAl₂O₄, seven separations of O 1s from a metal's line, less the same in that metal's own oxide, were 92% (0.23 eV) off in r²SCAN, which misses that bar, though the sources themselves scatter by 0.1 to 0.3 eV. The shifts of metal–metal bonds in GaSe and InSe had the right sign and were 33% too small, but are too few for a test. No shift at a vacancy or a hydride was checked. Sites with no such form, which can be most of them, give no value. Two sites that lead to one form count once, and a quantity is over those that have it in all its methods. The methods share their atoms, so they can agree on a difference that is only the sample's scatter."], "members": [{"member": "In:Ga:Zn = 1:1:0, cooled at 10 K/ps", "note": "Over 24 values, with a standard error of about 0.21. In 4, the form leaves a lasting rearrangement of the film. In 1, the form relaxes to another structure in HSE06. In 1, the form lies over another that a wider search found at its site.", "r²SCAN": 0.75}, {"member": "In:Ga:Zn = 1:1:1, cooled at 10 K/ps", "note": "Over 48 values, with a standard error of about 0.13. In 10, the form leaves a lasting rearrangement of the film. In 4, the form lies over another that a wider search found at its site. In 2, the form relaxes to another structure in HSE06.", "r²SCAN": 0.65}, {"member": "In:Ga:Zn = 1:1:2, cooled at 30 K/ps", "note": "Over 24 values, with a standard error of about 0.21. In 4, the form lies over another that a wider search found at its site. In 5, the form leaves a lasting rearrangement of the film.", "r²SCAN": 0.5}, {"member": "In:Ga:Zn = 1:1:4, cooled at 10 K/ps", "note": "Over 18 values, with a standard error of about 0.27. In 4, the form leaves a lasting rearrangement of the film.", "r²SCAN": 0.39}]}, {"quantity": "the mean over a film of the change from the perfect film in the number of the cell's O with an initial-state shift of over +0.8 eV at charge −1 (with two electrons trapped on metals)", "methods_and_checks": ["Plane-wave PAW DFT in VASP 6.6.1, with the potentials In_d, Ga_d_GW, Zn, O and H, at 450 eV, in a periodic amorphous cell of about 72 metal atoms, made self-consistent at the one k-point (¼, ¼, ¼). Each run begins with a rough one in PBEsol, which in a charged cell gives a BRMIX warning, as it starts from neutral atoms. Every run is a single point at a structure that r²SCAN relaxed in our DFT code, in a cell that a learned potential had quenched. A defect's structure is a minimum from a search about one site. It needn't be the lowest there, nor its charge the stable one. The cell has one defect for about 100 O, and a uniform background cancels any charge. Its O are matched to the perfect film's by the least movement, which also names any vacant site, and a distance from the defect is from the nearest of that site and its H. r²SCAN and LAK are meta-GGAs, and HSE06 is a screened hybrid. A shift is a core electron's binding energy, as XPS sees it, less its element's mean in the perfect cell. An initial-state shift has no hole, and is that of the depth of r²SCAN's 1s level, for the metals too. A shift with the hole comes from the cost in total energy of taking an electron from one atom's O 1s, In 3d, Ga 2p or Zn 2p shell and out of the cell, while the valence electrons relax, without spin, and the atoms and the other core electrons are held. That cost less the 1s level's depth is set against its mean over eight O, or two atoms of that metal, drawn at random from the perfect cell, and the difference is added to the initial-state shift. A defect's cell is aligned with the perfect one on the levels of the half of the atoms that lie furthest from the defect. The atoms described are any hydroxyl's O, the nearest metal to any H on metal and, where electrons are trapped, the nearby metal or pair of metals whose spheres gain most s electrons in r²SCAN. Beside an H, those must also match the metals that hold the electrons in our DFT code. If that leaves no O or no metal, the most changed one is added, which is that within 4 Å whose 1s level the defect moves most, up or down. In, Ga and Zn count as bonded to O within 2.65, 2.35 and 2.5 Å, and to H within 2.45, 2.2 and 2.25, and H to O within 1.3. An initial-state shift can have the wrong sign beside a defect: in our first 450 or so defects, r²SCAN's hole added 0.4 to 1.0 eV at a hydroxyl, and took 0.3 to 1.0 eV from a metal with trapped electrons, 0.2 ± 0.1 from a hydride's metal and 0.1 ± 0.2 from an O beside a vacancy. Beside a charged defect that was alone, with no free carriers, the shifts would be roughly 0.2 eV higher for each positive charge and lower for each negative one, which can be 100% of them, and that isn't added. The few drawn atoms leave the zero of the shifts with a hole unsure by about 0.04 eV, or 8% of a shift of 0.5 eV. In five defects' cells, a cutoff of 600 eV or four k-points moved r²SCAN's shifts by at most 0.01 eV, or 2% of their mean size. Between gases, such shifts were within about 5% of those of PySCF with all electrons, though each metal had only two or three gases. No larger cell was tried, and no second code has repeated a film. Against hydroxyls' measured O 1s shifts in eight crystalline hydroxides and oxyhydroxides, r²SCAN's were 14% (0.16 eV) off on average, mostly too small, which passes our bar of 25%. LAK's and HSE06's were 12% off. In amorphous InGaZnO₄, ZnGa₂O₄ and ZnAl₂O₄, seven separations of O 1s from a metal's line, less the same in that metal's own oxide, were 92% (0.23 eV) off in r²SCAN, which misses that bar, though the sources themselves scatter by 0.1 to 0.3 eV. The shifts of metal–metal bonds in GaSe and InSe had the right sign and were 33% too small, but are too few for a test. No shift at a vacancy or a hydride was checked. Sites with no such form, which can be most of them, give no value. Two sites that lead to one form count once, and a quantity is over those that have it in all its methods. The methods share their atoms, so they can agree on a difference that is only the sample's scatter."], "members": [{"member": "In:Ga:Zn = 1:1:0, cooled at 10 K/ps", "note": "Over 33 values, with a standard error of about 0.14. In 33, the form is of a sort that in HSE06 is almost never as stable as charge +1, except in Ga-rich films with no In. In 6, the form leaves a lasting rearrangement of the film. In 19, the form lies over another that a wider search found at its site. In 14, the form is shallow in r²SCAN, and may ionise in a larger cell. In 2, the form relaxes to another structure in HSE06.", "r²SCAN": -0.24}, {"member": "In:Ga:Zn = 1:1:1, cooled at 10 K/ps", "note": "Over 66 values, with a standard error of about 0.11. In 13, the form leaves a lasting rearrangement of the film. In 44, the form lies over another that a wider search found at its site. In 66, the form is of a sort that in HSE06 is almost never as stable as charge +1, except in Ga-rich films with no In. In 36, the form is shallow in r²SCAN, and may ionise in a larger cell. In 2, the form relaxes to another structure in HSE06.", "r²SCAN": 0.06}, {"member": "In:Ga:Zn = 1:1:2, cooled at 30 K/ps", "note": "Over 29 values, with a standard error of about 0.22. In 15, the form is shallow in r²SCAN, and may ionise in a larger cell. In 10, the form leaves a lasting rearrangement of the film. In 13, the form lies over another that a wider search found at its site. In 29, the form is of a sort that in HSE06 is almost never as stable as charge +1, except in Ga-rich films with no In.", "r²SCAN": 0.03}, {"member": "In:Ga:Zn = 1:1:4, cooled at 10 K/ps", "note": "Over 22 values, with a standard error of about 0.16. In 13, the form is shallow in r²SCAN, and may ionise in a larger cell. In 9, the form lies over another that a wider search found at its site. In 22, the form is of a sort that in HSE06 is almost never as stable as charge +1, except in Ga-rich films with no In. In 6, the form leaves a lasting rearrangement of the film."}]}, {"quantity": "the mean over a film of the Zn 2p shift of a metal with a share of the trapped electrons at charge −1 (with two electrons trapped on metals), with the hole, in eV", "methods_and_checks": ["Plane-wave PAW DFT in VASP 6.6.1, with the potentials In_d, Ga_d_GW, Zn, O and H, at 450 eV, in a periodic amorphous cell of about 72 metal atoms, made self-consistent at the one k-point (¼, ¼, ¼). Each run begins with a rough one in PBEsol, which in a charged cell gives a BRMIX warning, as it starts from neutral atoms. Every run is a single point at a structure that r²SCAN relaxed in our DFT code, in a cell that a learned potential had quenched. A defect's structure is a minimum from a search about one site. It needn't be the lowest there, nor its charge the stable one. The cell has one defect for about 100 O, and a uniform background cancels any charge. Its O are matched to the perfect film's by the least movement, which also names any vacant site, and a distance from the defect is from the nearest of that site and its H. r²SCAN and LAK are meta-GGAs, and HSE06 is a screened hybrid. A shift is a core electron's binding energy, as XPS sees it, less its element's mean in the perfect cell. An initial-state shift has no hole, and is that of the depth of r²SCAN's 1s level, for the metals too. A shift with the hole comes from the cost in total energy of taking an electron from one atom's O 1s, In 3d, Ga 2p or Zn 2p shell and out of the cell, while the valence electrons relax, without spin, and the atoms and the other core electrons are held. That cost less the 1s level's depth is set against its mean over eight O, or two atoms of that metal, drawn at random from the perfect cell, and the difference is added to the initial-state shift. A defect's cell is aligned with the perfect one on the levels of the half of the atoms that lie furthest from the defect. The atoms described are any hydroxyl's O, the nearest metal to any H on metal and, where electrons are trapped, the nearby metal or pair of metals whose spheres gain most s electrons in r²SCAN. Beside an H, those must also match the metals that hold the electrons in our DFT code. If that leaves no O or no metal, the most changed one is added, which is that within 4 Å whose 1s level the defect moves most, up or down. In, Ga and Zn count as bonded to O within 2.65, 2.35 and 2.5 Å, and to H within 2.45, 2.2 and 2.25, and H to O within 1.3. An initial-state shift can have the wrong sign beside a defect: in our first 450 or so defects, r²SCAN's hole added 0.4 to 1.0 eV at a hydroxyl, and took 0.3 to 1.0 eV from a metal with trapped electrons, 0.2 ± 0.1 from a hydride's metal and 0.1 ± 0.2 from an O beside a vacancy. Beside a charged defect that was alone, with no free carriers, the shifts would be roughly 0.2 eV higher for each positive charge and lower for each negative one, which can be 100% of them, and that isn't added. The few drawn atoms leave the zero of the shifts with a hole unsure by about 0.04 eV, or 8% of a shift of 0.5 eV. In five defects' cells, a cutoff of 600 eV or four k-points moved r²SCAN's shifts by at most 0.01 eV, or 2% of their mean size. Between gases, such shifts were within about 5% of those of PySCF with all electrons, though each metal had only two or three gases. No larger cell was tried, and no second code has repeated a film. Against hydroxyls' measured O 1s shifts in eight crystalline hydroxides and oxyhydroxides, r²SCAN's were 14% (0.16 eV) off on average, mostly too small, which passes our bar of 25%. LAK's and HSE06's were 12% off. In amorphous InGaZnO₄, ZnGa₂O₄ and ZnAl₂O₄, seven separations of O 1s from a metal's line, less the same in that metal's own oxide, were 92% (0.23 eV) off in r²SCAN, which misses that bar, though the sources themselves scatter by 0.1 to 0.3 eV. The shifts of metal–metal bonds in GaSe and InSe had the right sign and were 33% too small, but are too few for a test. No shift at a vacancy or a hydride was checked. Sites with no such form, which can be most of them, give no value. Two sites that lead to one form count once, and a quantity is over those that have it in all its methods. The methods share their atoms, so they can agree on a difference that is only the sample's scatter."], "members": [{"member": "In:Ga:Zn = 1:1:1, cooled at 10 K/ps", "note": "Over 27 values, with a standard error of about 0.06. In 7, the form leaves a lasting rearrangement of the film. In 17, the form lies over another that a wider search found at its site. In 27, the form is of a sort that in HSE06 is almost never as stable as charge +1, except in Ga-rich films with no In. In 13, the form is shallow in r²SCAN, and may ionise in a larger cell.", "r²SCAN": -0.07, "LAK": -0.12, "HSE06": -0.13}, {"member": "In:Ga:Zn = 1:1:2, cooled at 30 K/ps", "note": "Over 14 values, with a standard error of about 0.07. In 9, the form is shallow in r²SCAN, and may ionise in a larger cell. In 8, the form lies over another that a wider search found at its site. In 14, the form is of a sort that in HSE06 is almost never as stable as charge +1, except in Ga-rich films with no In. In 6, the form leaves a lasting rearrangement of the film.", "r²SCAN": -0.02, "LAK": -0.07, "HSE06": -0.06}, {"member": "In:Ga:Zn = 1:1:4, cooled at 10 K/ps", "note": "Over 14 values, with a standard error of about 0.05. In 10, the form is shallow in r²SCAN, and may ionise in a larger cell. In 6, the form lies over another that a wider search found at its site. In 14, the form is of a sort that in HSE06 is almost never as stable as charge +1, except in Ga-rich films with no In. In 5, the form leaves a lasting rearrangement of the film.", "r²SCAN": 0.02, "LAK": -0.02, "HSE06": -0.04}], "agreement": {"margin": 0.11, "all methods": {"on_each_member's_sign": {"agree": 0, "disagree": 0, "too_close_to_tell": 3}, "on_each_pair's_order": {"agree": 0, "disagree": 0, "too_close_to_tell": 3}}, "LAK against r²SCAN": {"on_each_member's_sign": {"agree": 0, "disagree": 0, "too_close_to_tell": 3}, "on_each_pair's_order": {"agree": 0, "disagree": 0, "too_close_to_tell": 3}, "mean_difference": -0.0467, "mean_absolute_difference_as_percent_of_the_mean_size": null, "mean_absolute_difference_in_changes_between_members_as_percent_of_their_mean_size": null}, "HSE06 against r²SCAN": {"on_each_member's_sign": {"agree": 0, "disagree": 0, "too_close_to_tell": 3}, "on_each_pair's_order": {"agree": 0, "disagree": 0, "too_close_to_tell": 3}, "mean_difference": -0.0533, "mean_absolute_difference_as_percent_of_the_mean_size": null, "mean_absolute_difference_in_changes_between_members_as_percent_of_their_mean_size": null}}}, {"quantity": "the mean over a film of the Zn 2p shift of the nearest metal to an H on metal at charge +1, with the hole, in eV", "methods_and_checks": ["Plane-wave PAW DFT in VASP 6.6.1, with the potentials In_d, Ga_d_GW, Zn, O and H, at 450 eV, in a periodic amorphous cell of about 72 metal atoms, made self-consistent at the one k-point (¼, ¼, ¼). Each run begins with a rough one in PBEsol, which in a charged cell gives a BRMIX warning, as it starts from neutral atoms. Every run is a single point at a structure that r²SCAN relaxed in our DFT code, in a cell that a learned potential had quenched. A defect's structure is a minimum from a search about one site. It needn't be the lowest there, nor its charge the stable one. The cell has one defect for about 100 O, and a uniform background cancels any charge. Its O are matched to the perfect film's by the least movement, which also names any vacant site, and a distance from the defect is from the nearest of that site and its H. r²SCAN and LAK are meta-GGAs, and HSE06 is a screened hybrid. A shift is a core electron's binding energy, as XPS sees it, less its element's mean in the perfect cell. An initial-state shift has no hole, and is that of the depth of r²SCAN's 1s level, for the metals too. A shift with the hole comes from the cost in total energy of taking an electron from one atom's O 1s, In 3d, Ga 2p or Zn 2p shell and out of the cell, while the valence electrons relax, without spin, and the atoms and the other core electrons are held. That cost less the 1s level's depth is set against its mean over eight O, or two atoms of that metal, drawn at random from the perfect cell, and the difference is added to the initial-state shift. A defect's cell is aligned with the perfect one on the levels of the half of the atoms that lie furthest from the defect. The atoms described are any hydroxyl's O, the nearest metal to any H on metal and, where electrons are trapped, the nearby metal or pair of metals whose spheres gain most s electrons in r²SCAN. Beside an H, those must also match the metals that hold the electrons in our DFT code. If that leaves no O or no metal, the most changed one is added, which is that within 4 Å whose 1s level the defect moves most, up or down. In, Ga and Zn count as bonded to O within 2.65, 2.35 and 2.5 Å, and to H within 2.45, 2.2 and 2.25, and H to O within 1.3. An initial-state shift can have the wrong sign beside a defect: in our first 450 or so defects, r²SCAN's hole added 0.4 to 1.0 eV at a hydroxyl, and took 0.3 to 1.0 eV from a metal with trapped electrons, 0.2 ± 0.1 from a hydride's metal and 0.1 ± 0.2 from an O beside a vacancy. Beside a charged defect that was alone, with no free carriers, the shifts would be roughly 0.2 eV higher for each positive charge and lower for each negative one, which can be 100% of them, and that isn't added. The few drawn atoms leave the zero of the shifts with a hole unsure by about 0.04 eV, or 8% of a shift of 0.5 eV. In five defects' cells, a cutoff of 600 eV or four k-points moved r²SCAN's shifts by at most 0.01 eV, or 2% of their mean size. Between gases, such shifts were within about 5% of those of PySCF with all electrons, though each metal had only two or three gases. No larger cell was tried, and no second code has repeated a film. Against hydroxyls' measured O 1s shifts in eight crystalline hydroxides and oxyhydroxides, r²SCAN's were 14% (0.16 eV) off on average, mostly too small, which passes our bar of 25%. LAK's and HSE06's were 12% off. In amorphous InGaZnO₄, ZnGa₂O₄ and ZnAl₂O₄, seven separations of O 1s from a metal's line, less the same in that metal's own oxide, were 92% (0.23 eV) off in r²SCAN, which misses that bar, though the sources themselves scatter by 0.1 to 0.3 eV. The shifts of metal–metal bonds in GaSe and InSe had the right sign and were 33% too small, but are too few for a test. No shift at a vacancy or a hydride was checked. Sites with no such form, which can be most of them, give no value. Two sites that lead to one form count once, and a quantity is over those that have it in all its methods. The methods share their atoms, so they can agree on a difference that is only the sample's scatter."], "members": [{"member": "In:Ga:Zn = 1:1:1, cooled at 10 K/ps", "note": "Over 17 values, with a standard error of about 0.09. In 4, the form leaves a lasting rearrangement of the film. In 1, the form lies over another that a wider search found at its site. In 1, the form relaxes to another structure in HSE06.", "r²SCAN": 0.35, "LAK": 0.34, "HSE06": 0.36}, {"member": "In:Ga:Zn = 1:1:2, cooled at 30 K/ps", "note": "Over 12 values, with a standard error of about 0.07. In 3, the form lies over another that a wider search found at its site. In 1, the form leaves a lasting rearrangement of the film.", "r²SCAN": 0.32, "LAK": 0.29, "HSE06": 0.33}, {"member": "In:Ga:Zn = 1:1:4, cooled at 10 K/ps", "note": "Over 9 values, with a standard error of about 0.10. In 2, the form leaves a lasting rearrangement of the film.", "r²SCAN": 0.46, "LAK": 0.44, "HSE06": 0.48}], "agreement": {"all methods": {"on_each_member's_sign": {"agree": 3, "disagree": 0}, "on_each_pair's_order": {"agree": 0, "disagree": 0, "too_close_to_tell": 3}}, "LAK against r²SCAN": {"on_each_member's_sign": {"agree": 3, "disagree": 0}, "on_each_pair's_order": {"agree": 0, "disagree": 0, "too_close_to_tell": 3}, "mean_difference": -0.02, "mean_absolute_difference_as_percent_of_the_mean_size": 5.3, "mean_absolute_difference_in_changes_between_members_as_percent_of_their_mean_size": null}, "HSE06 against r²SCAN": {"on_each_member's_sign": {"agree": 3, "disagree": 0}, "on_each_pair's_order": {"agree": 0, "disagree": 0, "too_close_to_tell": 3}, "mean_difference": 0.0133, "mean_absolute_difference_as_percent_of_the_mean_size": 3.5, "mean_absolute_difference_in_changes_between_members_as_percent_of_their_mean_size": null}}}, {"quantity": "the mean over a film of the Zn 2p shift of the nearest metal to an H on metal at charge −1 (with two electrons trapped on metals), with the hole, in eV", "methods_and_checks": ["Plane-wave PAW DFT in VASP 6.6.1, with the potentials In_d, Ga_d_GW, Zn, O and H, at 450 eV, in a periodic amorphous cell of about 72 metal atoms, made self-consistent at the one k-point (¼, ¼, ¼). Each run begins with a rough one in PBEsol, which in a charged cell gives a BRMIX warning, as it starts from neutral atoms. Every run is a single point at a structure that r²SCAN relaxed in our DFT code, in a cell that a learned potential had quenched. A defect's structure is a minimum from a search about one site. It needn't be the lowest there, nor its charge the stable one. The cell has one defect for about 100 O, and a uniform background cancels any charge. Its O are matched to the perfect film's by the least movement, which also names any vacant site, and a distance from the defect is from the nearest of that site and its H. r²SCAN and LAK are meta-GGAs, and HSE06 is a screened hybrid. A shift is a core electron's binding energy, as XPS sees it, less its element's mean in the perfect cell. An initial-state shift has no hole, and is that of the depth of r²SCAN's 1s level, for the metals too. A shift with the hole comes from the cost in total energy of taking an electron from one atom's O 1s, In 3d, Ga 2p or Zn 2p shell and out of the cell, while the valence electrons relax, without spin, and the atoms and the other core electrons are held. That cost less the 1s level's depth is set against its mean over eight O, or two atoms of that metal, drawn at random from the perfect cell, and the difference is added to the initial-state shift. A defect's cell is aligned with the perfect one on the levels of the half of the atoms that lie furthest from the defect. The atoms described are any hydroxyl's O, the nearest metal to any H on metal and, where electrons are trapped, the nearby metal or pair of metals whose spheres gain most s electrons in r²SCAN. Beside an H, those must also match the metals that hold the electrons in our DFT code. If that leaves no O or no metal, the most changed one is added, which is that within 4 Å whose 1s level the defect moves most, up or down. In, Ga and Zn count as bonded to O within 2.65, 2.35 and 2.5 Å, and to H within 2.45, 2.2 and 2.25, and H to O within 1.3. An initial-state shift can have the wrong sign beside a defect: in our first 450 or so defects, r²SCAN's hole added 0.4 to 1.0 eV at a hydroxyl, and took 0.3 to 1.0 eV from a metal with trapped electrons, 0.2 ± 0.1 from a hydride's metal and 0.1 ± 0.2 from an O beside a vacancy. Beside a charged defect that was alone, with no free carriers, the shifts would be roughly 0.2 eV higher for each positive charge and lower for each negative one, which can be 100% of them, and that isn't added. The few drawn atoms leave the zero of the shifts with a hole unsure by about 0.04 eV, or 8% of a shift of 0.5 eV. In five defects' cells, a cutoff of 600 eV or four k-points moved r²SCAN's shifts by at most 0.01 eV, or 2% of their mean size. Between gases, such shifts were within about 5% of those of PySCF with all electrons, though each metal had only two or three gases. No larger cell was tried, and no second code has repeated a film. Against hydroxyls' measured O 1s shifts in eight crystalline hydroxides and oxyhydroxides, r²SCAN's were 14% (0.16 eV) off on average, mostly too small, which passes our bar of 25%. LAK's and HSE06's were 12% off. In amorphous InGaZnO₄, ZnGa₂O₄ and ZnAl₂O₄, seven separations of O 1s from a metal's line, less the same in that metal's own oxide, were 92% (0.23 eV) off in r²SCAN, which misses that bar, though the sources themselves scatter by 0.1 to 0.3 eV. The shifts of metal–metal bonds in GaSe and InSe had the right sign and were 33% too small, but are too few for a test. No shift at a vacancy or a hydride was checked. Sites with no such form, which can be most of them, give no value. Two sites that lead to one form count once, and a quantity is over those that have it in all its methods. The methods share their atoms, so they can agree on a difference that is only the sample's scatter."], "members": [{"member": "In:Ga:Zn = 1:1:1, cooled at 10 K/ps", "note": "Over 24 values, with a standard error of about 0.05. In 10, the form is shallow in r²SCAN, and may ionise in a larger cell. In 24, the form is of a sort that in HSE06 is almost never as stable as charge +1, except in Ga-rich films with no In. In 14, the form lies over another that a wider search found at its site. In 4, the form leaves a lasting rearrangement of the film.", "r²SCAN": 0.03, "LAK": 0.01, "HSE06": 0.01}, {"member": "In:Ga:Zn = 1:1:2, cooled at 30 K/ps", "note": "Over 18 values, with a standard error of about 0.08. In 18, the form is of a sort that in HSE06 is almost never as stable as charge +1, except in Ga-rich films with no In. In 8, the form is shallow in r²SCAN, and may ionise in a larger cell. In 6, the form leaves a lasting rearrangement of the film. In 6, the form lies over another that a wider search found at its site.", "r²SCAN": 0.13, "LAK": 0.09, "HSE06": 0.11}, {"member": "In:Ga:Zn = 1:1:4, cooled at 10 K/ps", "note": "Over 16 values, with a standard error of about 0.07. In 9, the form is shallow in r²SCAN, and may ionise in a larger cell. In 7, the form lies over another that a wider search found at its site. In 16, the form is of a sort that in HSE06 is almost never as stable as charge +1, except in Ga-rich films with no In. In 4, the form leaves a lasting rearrangement of the film."}]}]}